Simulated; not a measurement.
{"formula": "Li2In2SiS6", "space_group": "Cc", "property": "electric field gradients and quadrupole couplings", "method": {"name": "r²SCAN", "program": "dft", "known_error": "In our tests on 74 crystals, 83 quadrupole couplings of various elements lay typically 10% from the measured ones, and within 25% four times in five, though small ones can be far off."}, "notes": ["The gradients are for atoms at rest. Vzz is the tensor's principal value of largest size. A coupling is the size of eQVzz/h, for the isotope's tabulated quadrupole moment Q (Stone, IAEA, INDC(NDS)-0833, 2021). A site's number counts its element's sites in the structure's order.", "Spin–orbit coupling is left out, which can move the gradients at and beside In. In our tests it moved some heavy elements' by next to nothing, and Bi's in Bi₂Se₃ by over half.", "The remaining notes are on the crystal's structure and ground state.", "The gap in r²SCAN is typically 20 to 30% too narrow, by our tests."], "caution": "Some of these results are doubtful; see the notes after them.", "structure": {"cell": {"a": 12.17, "b": 7.077, "c": 12.15, "beta": 110.04}, "sites": [["Li", "4a", 0, 0.101, 0], ["Li", "4a", 0.2082, 0.2937, 0.6599], ["In", "4a", 0.0218, 0.4022, 0.3093], ["In", "4a", 0.344, 0.0694, 0.0046], ["Si", "4a", 0.2741, 0.2322, 0.2483], ["S", "4a", 0.0159, 0.2545, 0.4916], ["S", "4a", 0.2007, 0.2563, 0.0638], ["S", "4a", 0.2065, 0.0142, 0.7998], ["S", "4a", 0.2259, 0.4768, 0.3226], ["S", "4a", 0.3953, 0.2293, 0.6189], ["S", "4a", 0.4587, 0.2428, 0.3046]], "relaxed_in": "r²SCAN", "starting_structure": "a measured one from the Crystallography Open Database"}, "values": {"sites": {"Li1": {"Vzz_1e21_V_per_m2": 0.053, "asymmetry": 0.73, "isotope": "7Li", "quadrupole_coupling_size_MHz": 0.052, "highest_NQR_line_MHz": 0.028}, "Li2": {"Vzz_1e21_V_per_m2": 0.069, "asymmetry": 0.18, "isotope": "7Li", "quadrupole_coupling_size_MHz": 0.066, "highest_NQR_line_MHz": 0.033}, "In1": {"Vzz_1e21_V_per_m2": 7.21, "asymmetry": 0.62, "Vzz_axis": "at 84° to its shortest bond (to S)", "isotope": "115In", "quadrupole_coupling_size_MHz": 135, "highest_NQR_line_MHz": 21.7}, "In2": {"Vzz_1e21_V_per_m2": 6.28, "asymmetry": 0.24, "Vzz_axis": "at 56° to its shortest bond (to S)", "isotope": "115In", "quadrupole_coupling_size_MHz": 117, "highest_NQR_line_MHz": 19.4}, "Si": {"Vzz_1e21_V_per_m2": 0.35, "asymmetry": 0.56}, "S1": {"Vzz_1e21_V_per_m2": -11.9, "asymmetry": 0.41, "isotope": "33S", "quadrupole_coupling_size_MHz": 20.0, "highest_NQR_line_MHz": 10.3}, "S2": {"Vzz_1e21_V_per_m2": -11.1, "asymmetry": 0.6, "isotope": "33S", "quadrupole_coupling_size_MHz": 18.6, "highest_NQR_line_MHz": 9.83}, "S3": {"Vzz_1e21_V_per_m2": -10.4, "asymmetry": 0.65, "isotope": "33S", "quadrupole_coupling_size_MHz": 17.5, "highest_NQR_line_MHz": 9.34}, "S4": {"Vzz_1e21_V_per_m2": -11.1, "asymmetry": 0.65, "isotope": "33S", "quadrupole_coupling_size_MHz": 18.7, "highest_NQR_line_MHz": 9.95}, "S5": {"Vzz_1e21_V_per_m2": -10.6, "asymmetry": 0.58, "isotope": "33S", "quadrupole_coupling_size_MHz": 17.7, "highest_NQR_line_MHz": 9.34}, "S6": {"Vzz_1e21_V_per_m2": -9.9, "asymmetry": 0.84, "isotope": "33S", "quadrupole_coupling_size_MHz": 16.6, "highest_NQR_line_MHz": 9.24}}}, "ground_state": {"method": "r²SCAN", "program": "dft", "energy_above_hull_meV_per_atom": 0, "magnetic_order": "none"}, "notes_on_the_results": {"notes": ["By Löwdin's projections, In1's p orbital along the axis of Vzz holds 0.47 electrons, and the two across it 0.51 each on average; In2's p orbital along the axis of Vzz holds 0.46 electrons, and the two across it 0.52 each on average. These counts move charge from anions to cations, so they compare only between sites with like neighbours, and to about 0.03 electron. In our tests an imbalance of under 0.2 electron followed the gradient poorly.", "Where the asymmetry is near 1, Vzz's sign and axis say little."]}, "run_times": {"this_property": ["r²SCAN single point with electric field gradients (22 atoms, 81 k-points): 10 s on 16 vCPUs (AMD EPYC).", "r²SCAN single point (22 atoms, 81 k-points): 16 s on 16 vCPUs (AMD EPYC).", "Together these used 6.9 vCPU-minutes."]}}